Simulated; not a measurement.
{"formula": "MgNi2O4", "space_group": "I4_1/a", "property": "vacancy", "of": {"defect": "Ni vacancy", "charge": 0}, "method": {"name": "r²SCAN+U (U = 2.4 eV on Ni) supercell, relaxed in a fixed cell", "program": "dft", "known_error": ""}, "notes": ["Only the neutral defect was calculated, though in a crystal with a gap a charged one may cost less.", "The remaining notes are on the crystal's structure and ground state.", "In our tests on oxides, the gap in r²SCAN with a U missed measured ones by 0.5 eV on average, and was about as often too wide as too narrow.", "r²SCAN+U can choose the wrong magnetic order, or give one to a crystal that really has none."], "caution": "Some of these results are doubtful; see the notes after them.", "structure": {"origin_choice": 2, "cell": {"a": 5.871, "c": 8.061}, "sites": [["Mg", "4a", 0, 0.25, 0.125], ["Ni", "8d", 0, 0, 0.5], ["O", "16f", 0.0265, 0.0212, 0.7339]], "relaxed_in": "r²SCAN+U (U = 2.4 eV on Ni)", "starting_structure": "a calculated one from the Materials Project"}, "values": {"formation_energy_with_its_atom_put_in_its_element_eV": null, "element_as": null, "change_of_net_moment_muB": null}, "ground_state": {"method": "r²SCAN+U", "program": "dft", "energy_above_hull_meV_per_atom": 33, "magnetic_order": "ferromagnetic"}, "notes_on_the_results": {"notes": ["Those differ slightly, which adds to the error of any difference between the runs, and can by itself fail a check.", "Its energy isn't settled. It changes the moments of atoms over 5.1 Å away by up to 0.6 μB, so the supercell has left the crystal's magnetic state. In a supercell of 84 atoms that repeats every 10.0 Å, the calculation gave 4.99 eV for the vacancy, against Ni's fitted energy. The cell's net moment changed by −4.00 μB. A lone vacancy's energy in this crystal may be very different, so nothing here counts as a value. A learned potential (PET-OMat) gave DFT its first guess. Two further starting structures for DFT had a new bond between two of the vacancy's anions. Those gave no clearly lower form.", "The remaining notes are on the crystal's structure and ground state.", "Another structure of this formula, one from our own calculations in space group Imma, lies 30 meV per atom below the crystal."]}, "run_times": {"this_property": ["The learned potential PET-OMat, relaxations of a supercell with a vacancy (83 atoms, 1 defect position): 60 s on 16 vCPUs (AMD EPYC).", "r²SCAN+U relaxation in a fixed cell, 15 runs (18 k-points, spin-polarised): from 2.5 min (83 atoms, 7 steps) to 22 min (83 atoms, 28 steps) on 16 vCPUs (AMD EPYC), summing to 2.1 h.", "r²SCAN+U single point (14 atoms, 108 k-points, spin-polarised): 31 s on 4 vCPUs (AMD EPYC).", "r²SCAN+U single point, 2 runs (spin-polarised): 26 s (14 atoms, 384 k-points) and 4.7 min (83 atoms, 4×4×4 k-mesh) on 16 vCPUs (AMD EPYC).", "r²SCAN+U relaxation in a fixed cell (83 atoms, 18 k-points, spin-polarised, 11 steps): 68 min on 16 vCPUs (AMD EPYC).", "Together these used 53 vCPU-hours.", "Its runs, timed or not, include those on the perfect crystal, but not any shared ones behind its element's energy."]}}